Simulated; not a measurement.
{"formula": "CsCuCrTeSe2", "space_group": "P2_1/m", "property": "Bader charges", "method": {"name": "r²SCAN+rVV10, with Bader's analysis of the density", "program": "our DFT code", "known_error": "In our tests on over 100 crystals, our DFT code's and VASP's mean charges of an element differed by 0.01 e in the median, and by about 0.3 e at most, in perchlorates, where our DFT code's match a calculation with all the electrons."}, "notes": ["Sites are numbered by element in the order of the structure's list, and are given only where an element's atoms differ by 0.05 e or more.", "A Bader charge is not an oxidation state: in a salt it's usually smaller, and in an alloy it also counts how the atoms share the space.", "Our own script averages the atoms' charges, and gives any maximum of the density on a bond between two like atoms of a non-metal or metalloid to those atoms.", "Electrons between the atoms, as in an electride, count as an atom's unless the density has a maximum there.", "The values leave out spin–orbit coupling.", "The remaining notes are on the crystal's structure and ground state.", "Without a U, r²SCAN+rVV10 can turn an insulating sulfide or selenide with moments into a metal, as r²SCAN did GaV₄S₈ in our tests, though most such metals had no gap in HSE06 either.", "r²SCAN+rVV10 can give a metal moments that are too large, or that the real one lacks, and can choose the wrong order."], "caution": "The crystal's structure or ground state is in some doubt; see the notes after the results.", "values": {"mean_charges_e": {"Cs": 0.78, "Cu": 0.26, "Cr": 1.23, "Te": -0.48, "Se": -0.89}, "charges_of_unlike_sites_e": {"Se1": -0.86, "Se2": -0.92}, "mean_basin_volumes_Å3": {"Cs": 36.4, "Cu": 14.0, "Cr": 10.9, "Te": 38.2, "Se": 30.1}}, "structure": {"cell": {"a": 9.128, "b": 3.766, "c": 10.28, "beta": 115.37}, "sites": [["Cs", "2e", 0.009, 0.25, 0.2344], ["Cu", "2e", 0.5301, 0.25, 0.601], ["Cr", "2e", 0.473, 0.25, 0.1431], ["Te", "2e", 0.681, 0.25, 0.4372], ["Se", "2e", 0.3481, 0.25, 0.8731], ["Se", "2e", 0.7121, 0.25, 0.8495]], "relaxed_in": "r²SCAN+rVV10", "starting_structure": "a calculated one from the Open Quantum Materials Database"}, "ground_state": {"method": "r²SCAN+rVV10", "program": "our DFT code", "energy_above_hull_meV_per_atom": 24, "magnetic_order": "ferromagnetic", "kind_of_order_is_decided_in_this_method": false}, "notes_on_the_results": {"notes": ["The remaining notes are on the crystal's structure and ground state.", "The magnetic order is undecided, since the lowest states are too close to rank with confidence."]}, "run_times": {"this_property": ["Our DFT code, r²SCAN+rVV10 single point with Bader charges (12 atoms, 280 k-points, spin-polarised): 1.7 min on 16 vCPUs (Intel Xeon)."]}}